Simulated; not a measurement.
{"material": "P-6m2 WC(11-20) on Pm-3m SrTl(111)", "family": "joints between two conductors", "design": {"substrate": "SrTl", "film": "WC", "fit": 1}, "method": "One abrupt interface between two stoichiometric slabs in vacuum, at 0 K, with the film strained to the substrate. Indices are on the axes of each space group's standard setting. Each crystal was relaxed beforehand in r²SCAN+rVV10 in VASP. The learned potential PET-MAD ranked its faces and endings, and with D3 chose the arrangement, and but for magnetic metals and some other magnets set the film's thinning and inner displacements and each slab's far face, which DFT holds as they are. r²SCAN+rVV10 in our DFT code (PAW, 480 eV, dipole correction) relaxed up to 6 Å on each side of the interface, and the same atoms of each slab alone, for up to three pairs of endings. The values are those of the pair with the highest work of separation less the cost of its two cuts, which is the potential's less what the bare slabs gain in DFT.", "check_against_measurements": {"summary": "The works were compared with published values for 30 pairs. The 6 pairs of solid elements, whose values rest on estimated surface energies, were 0.27 J/m² off (root mean square), but the 24 of a metal on a carbide, nitride or boride, mostly measured as liquid drops and then raised by 28% (the median by which the solid metals' calculated surface energies exceed their liquids' measured surface tensions), were 1.3 J/m² too high on average, and their differences hardly beat predicting none (1.15 against 1.26 J/m²). The work functions of 41 faces, nearly all of elements, were 0.31 eV off, and 0.11 eV too low on average. Works between other compounds, and the distance, are unchecked. About a fifth of the library was added after this comparison: most of its magnets, ordered alloys and semimetals, every crystal of over 24 atoms, and those with Pr, Nd or a noble gas.", "properties": {"work of separation": {"bar": "missed, with an error in a change of 1.18 J/m², against a bar of 0.45 and 1.44 for predicting no change", "least_change_taken_as_resolved": "1.45 J/m²"}, "contact potential": {"bar": "missed, with an error in a change of 0.41 eV, against a bar of 0.30 and 0.82 for predicting no change", "least_change_taken_as_resolved": "0.45 eV"}}}, "warnings": ["Nothing tests how far the two crystals would react in time, or whether this interface could be grown. Other faces, endings or oxygen contents can give very different values."], "substrate": {"formula": "SrTl", "space_group": "Pm-3m", "lattice_lengths_A": [4.033, 4.033, 4.033], "face": "(111)", "cells_in_the_ending": 1, "outer_planes_before_relaxing": "Tl, Sr at 1.2 Å, Tl at 2.3 Å", "on_the_relaxed_bare_face": "each element's outermost atom lies at a depth of 0.0 Å for Tl and 0.8 Å for Sr", "bare_work_function_eV": 3.54}, "film": {"formula": "WC", "space_group": "P-6m2", "lattice_lengths_A": [2.905, 2.905, 2.833], "face": "(11-20)", "cells_in_the_ending": 1, "outer_planes_before_relaxing": "WC, WC at 1.5 Å, WC at 2.9 Å", "on_the_relaxed_bare_face": "each element's outermost atom lies at a depth of 0.0 Å for W and 0.1 Å for C", "note": "The lattice lengths are the unstrained crystal's, and the bare levels the strained film's.", "bare_work_function_eV": 4.75}, "fit": "2 cells of WC(11-20) on 1 of SrTl(111), with [1-101] along [10-1], in 28.2 Å² and 42 atoms; the film is strained by +0.7% and −1.8% in the plane and +0.4% along its normal", "values": {"work_of_separation_J_per_m2": 2.44, "shortest_distance_across_A": 2.61, "contact_potential_eV": 1.21}, "standard_errors": {"work_of_separation_J_per_m2": 0.07, "contact_potential_eV": 0.52, "shortest_distance_across_A": 0.05}, "definitions": {"work_of_separation_J_per_m2": "The energy to part the interface into two relaxed slabs, with the film still strained.", "shortest_distance_across_A": "The shortest distance between an atom of the substrate and one of the film.", "contact_potential_eV": "The film's work function less the substrate's, on the bare faces that join.", "standard_errors": "Rough allowances for tied endings, a field in a slab, charge in r²SCAN's bands or a semimetal's gap on the k-mesh. They aren't statistical, and leave out the method's own error."}, "search": ["the learned potential PET-MAD, with D3's dispersion, relaxed 32 placings of 2 pairs of endings, and has a work of separation of 2.55 J/m² for this one", "SrTl ends, before relaxing and in one cell of its face, in Tl, Sr at 1.2 Å, Tl at 2.3 Å", "WC ends, before relaxing and in one cell of its face, in WC, WC at 1.5 Å, WC at 2.9 Å"], "other_endings": ["in the same DFT with SrTl ending in Sr, Tl at 1.2 Å, Sr at 2.3 Å, which ranks 0.14 J/m² behind: contact potential +2.25 eV and work of separation 2.31 J/m², with a bare work function of 2.50 eV for SrTl and C–Sr nearest across (its joined cell's furthest atom, of Sr, moved 0.51 Å)", "another pair of endings ties with the first, in this ranking or in the potential's alone, so its values could have come first"], "bonding": "shortest distance across 2.61 Å (C–Tl, the film's atom first); contacts within 1.17 times their covalent radii and 0.7 Å of both atoms' shortest: C–Sr 3.5 per nm² at 2.73 Å, W–Tl 14.2 per nm² at 2.87–3.30 Å", "structure": {"cell_A": [[5.704, 0.0, 0.0], [-2.852, 4.939, 0.0], [0.0, 0.0, 35.84]], "symbols": "Sr Tl Sr Tl Sr Tl Sr Tl Sr Tl W C W C W C W C W C W C W C W C W C W C W C W C W C W C W C W C", "substrate_atoms": 10, "positions_from_the_learned_potential_A": [[2.85, 1.65, 6.85], [0.0, 0.01, 7.94], [0.0, 3.3, 9.15], [2.85, 1.65, 10.29], [2.85, 4.94, 11.47], [0.01, 3.3, 12.63], [2.85, 1.64, 13.65], [0.07, 0.07, 15.76], [0.15, 3.4, 16.6], [2.82, 1.66, 16.78], [-0.43, 4.71, 28.99], [2.97, 1.73, 28.95], [4.48, 0.96, 27.67], [0.92, 0.55, 27.64], [-0.51, 4.67, 26.17], [3.07, 1.79, 26.17], [4.49, 0.96, 24.72], [0.93, 0.56, 24.72], [-0.5, 4.67, 23.25], [3.07, 1.79, 23.25], [4.48, 0.96, 21.8], [0.93, 0.56, 21.8], [-0.5, 4.67, 20.31], [3.06, 1.79, 20.32], [4.56, 1.0, 18.95], [0.85, 0.51, 19.01], [1.0, 2.24, 28.99], [1.54, 4.2, 28.95], [3.06, 3.43, 27.67], [-0.51, 3.02, 27.64], [0.92, 2.2, 26.17], [1.64, 4.26, 26.17], [3.06, 3.43, 24.72], [-0.5, 3.03, 24.72], [0.92, 2.2, 23.25], [1.64, 4.26, 23.25], [3.06, 3.43, 21.8], [-0.5, 3.03, 21.81], [0.92, 2.2, 20.31], [1.64, 4.26, 20.32], [3.12, 3.48, 18.95], [-0.59, 2.97, 19.05]], "relaxed_positions_A": [[2.85, 1.65, 6.85], [0.0, 0.01, 7.94], [0.0, 3.3, 9.15], [2.85, 1.65, 10.29], [2.85, 4.94, 11.47], [-0.02, 3.26, 12.61], [2.83, 1.62, 13.76], [-0.15, -0.07, 15.92], [-0.05, 3.27, 16.29], [2.45, 1.43, 17.03], [-0.33, 4.76, 28.92], [3.06, 1.78, 28.88], [4.58, 1.02, 27.61], [1.01, 0.6, 27.58], [-0.41, 4.72, 26.1], [3.16, 1.84, 26.1], [4.58, 1.02, 24.65], [1.02, 0.61, 24.65], [-0.41, 4.72, 23.18], [3.16, 1.84, 23.2], [4.58, 1.01, 21.74], [1.03, 0.61, 21.73], [-0.41, 4.71, 20.24], [3.15, 1.84, 20.28], [4.61, 1.03, 18.89], [0.92, 0.55, 18.95], [1.09, 2.29, 28.92], [1.64, 4.25, 28.88], [3.15, 3.49, 27.61], [-0.41, 3.07, 27.58], [1.01, 2.25, 26.1], [1.74, 4.31, 26.1], [3.16, 3.49, 24.65], [-0.4, 3.08, 24.65], [1.02, 2.25, 23.18], [1.73, 4.31, 23.2], [3.15, 3.48, 21.74], [-0.4, 3.08, 21.73], [1.01, 2.25, 20.24], [1.73, 4.3, 20.28], [3.18, 3.5, 18.88], [-0.55, 3.0, 18.96]], "largest_force_eV_per_A": 0.06}, "run_times": ["structure search with the learned potential PET-MAD and D3 (42 atoms): 120 s on 16 vCPUs (AMD EPYC).", "r²SCAN+rVV10 relaxation of a slab in our DFT code, 5 runs (10 to 42 atoms): 14 to 109 s each on 16 vCPUs (AMD EPYC, Intel Xeon).", "r²SCAN+rVV10 single point of a slab in our DFT code, 5 runs (10 to 42 atoms): 9 to 63 s each on 16 vCPUs (AMD EPYC, Intel Xeon)."]}